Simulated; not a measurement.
{"formula": "RbInTe", "space_group": "Cmcm", "property": "electric field gradients and quadrupole couplings", "method": {"name": "r²SCAN+rVV10", "program": "dft", "known_error": "In our tests on 74 crystals, 83 quadrupole couplings of various elements lay typically 10% from the measured ones, and within 25% four times in five, though small ones can be far off."}, "notes": ["The gradients are for atoms at rest. Vzz is the tensor's principal value of largest size. A coupling is the size of eQVzz/h, for the isotope's tabulated quadrupole moment Q (Stone, IAEA, INDC(NDS)-0833, 2021).", "Spin–orbit coupling is left out, which can move the gradients at and beside In and Te. In our tests it moved some heavy elements' by next to nothing, and Bi's in Bi₂Se₃ by over half."], "caution": "Some of these results are doubtful; see the notes after them.", "values": {"sites": {"Rb": {"Vzz_1e21_V_per_m2": 1.76, "asymmetry": 0.86, "isotope": "87Rb", "quadrupole_coupling_size_MHz": 5.69, "highest_NQR_line_MHz": 3.18}, "In": {"Vzz_1e21_V_per_m2": -14.9, "asymmetry": 0.59, "Vzz_axis": "along c", "isotope": "115In", "quadrupole_coupling_size_MHz": 278, "highest_NQR_line_MHz": 45.0}, "Te": {"Vzz_1e21_V_per_m2": -27.6, "asymmetry": 0.27}}}, "structure": {"cell": {"a": 4.456, "b": 19.05, "c": 5.453}, "sites": [["Rb", "4c", 0, 0.1737, 0.25], ["In", "4c", 0, 0.9717, 0.25], ["Te", "4c", 0, 0.3692, 0.25]], "relaxed_in": "r²SCAN+rVV10", "starting_structure": "a calculated one from the Open Quantum Materials Database"}, "ground_state": {"method": "r²SCAN+rVV10", "program": "dft", "energy_above_hull_meV_per_atom": 9, "magnetic_order": "none"}, "notes_on_the_results": {"notes": ["By Löwdin's projections, In's p orbital along the axis of Vzz holds 0.79 electrons, and the two across it 0.52 each on average. These counts move charge from anions to cations, so they compare only between sites with like neighbours, and to about 0.03 electron. In our tests such counts followed large changes of a gradient, but not always those of about 10%.", "At Rb and Te, a coarser mesh of k-points may change the gradient by up to a quarter, or by 0.04 × 10²¹ V/m² where it is small.", "Where the asymmetry is near 1, Vzz's sign and axis say little.", "The remaining notes are on the crystal's structure and ground state.", "The ground state's bands, in r²SCAN+rVV10, touch or overlap only slightly, and that functional can close a real gap."]}, "run_times": {"this_property": ["r²SCAN+rVV10 single point with electric field gradients, 2 runs (6 atoms): 11 s (900 k-points) and 14 s (1,728 k-points) on 16 vCPUs (AMD EPYC).", "r²SCAN+rVV10 single point (6 atoms, 450 k-points): 48 s on 4 vCPUs (Intel Xeon).", "Together these used 9.9 vCPU-minutes."]}}